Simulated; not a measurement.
{"formula": "Mn(BH4)2", "space_group": "P-4n2", "property": "band gap and magnetic moments under pressure", "method": {"name": "r²SCAN, from cells of slightly less and more volume with the shape and atoms relaxed, at 0 K", "program": "dft", "known_error": "In our tests of r²SCAN on nine mostly stiff crystals without moments, the gap's dE/d ln V was on average 1.0 eV from the measured one and its dE/dP 7 meV per GPa, though a soft crystal's error per GPa can be many times that, and those tests say nothing of a magnet's slopes."}, "notes": ["The remaining notes are on the crystal's structure and ground state.", "The measured crystal that matches it was made under high pressure, and may be only metastable at normal pressure.", "A real form can lie above another if it is made at high pressure or temperature. DFT can also misrank two forms, as r²SCAN puts rutile above anatase, and hcp Co above bcc.", "r²SCAN can choose the wrong magnetic order, or give one to a crystal that really has none."], "caution": "The crystal's structure or ground state is in some doubt; see the notes after the results.", "values": {"gap_slope_with_pressure_meV_per_GPa": -101, "gap_slope_with_log_volume_eV": 3.16, "least_direct_gap_slope_with_log_volume_eV": 2.68, "log_moment_slope_with_log_volume": 0.09, "hydrostatic_bulk_modulus_GPa": 31.3}, "structure": {"cell": {"a": 5.552, "c": 5.908}, "sites": [["Mn", "2a", 0, 0, 0], ["B", "4f", 0.2503, 0.2497, 0.25], ["H", "8i", 0.0356, 0.2188, 0.2848], ["H", "8i", 0.1411, 0.6714, 0.9149]], "relaxed_in": "r²SCAN", "starting_structure": "a measured one from the Crystallography Open Database"}, "ground_state": {"method": "r²SCAN", "program": "dft", "energy_above_hull_meV_per_atom": 6, "band_gap_eV": 3.59, "magnetic_order": "antiferromagnetic"}, "notes_on_the_results": {"notes": ["With 2% less and more volume (steps of 0.02 in ln V), and the shape and atoms relaxed, in the same magnetic order, the pressure changes by +0.65 and −0.60 GPa, which is a bulk modulus of 31.3 GPa. Each 1% of volume changes a by 0.39% and c by 0.22%.", "The r²SCAN gap changes by −65 meV when squeezed and by +62 meV when stretched, so dE/d ln V is 3.16 eV and dE/dP is −101.0 meV per GPa.", "The least direct gap changes by −55 meV when squeezed and by +52 meV when stretched, so its dE/d ln V is 2.68 eV and its dE/dP is −85.5 meV per GPa.", "The integral of the spin density's size, which is 0.44 μB per atom, changes by −0.18% when squeezed and by +0.17% when stretched, so d ln m/d ln V is 0.09.", "The remaining notes are on the crystal's structure and ground state.", "The crystal lies 6 meV per atom above another structure of this formula, one from the Materials Project in space group I4_1/acd.", "Without a U, the gap in r²SCAN of a compound with moments on an open d shell can be several times too narrow."]}, "run_times": {"this_property": ["r²SCAN relaxation in a fixed cell, 5 runs (22 atoms, 200 k-points, spin-polarised): from 12 s (2 steps) to 21 s (4 steps) on 16 vCPUs (AMD EPYC), summing to 83 s.", "r²SCAN single point with band energies, 3 runs (22 atoms, 200 k-points, bands at 33 k-points, spin-polarised): 9 to 10 s each on 16 vCPUs (AMD EPYC), summing to 28 s.", "Together these used 30 vCPU-minutes."]}}